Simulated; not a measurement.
{"formula": "NaGd2CuS4", "space_group": "Cmcm", "property": "refractive index and optical absorption", "method": {"name": "r²SCAN by independent particles, moved to HSE06's gap, without excitons, local fields, phonons or spin–orbit coupling", "program": "dft", "known_error": "We have no test on magnets, and in our tests on 54 other crystals with direct gaps over 1.2 eV, it missed the refractive index measured below the gap by 3% on average."}, "notes": ["In a magnet one shift for all transitions is crude, and those within an ion's own shell, which colour many such crystals, are missing. r²SCAN misplaces the f levels of Gd, so the transitions from or to them are unreliable.", "The onsets share the error of HSE06's gap. In our tests on 80 compounds of Cu or Ag, HSE06 missed the measured gap by 0.35 eV on average, and was usually too narrow.", "Coordinates of k are in the reciprocal axes of the conventional cell.", "The remaining notes are on the crystal's structure and ground state.", "The gap in r²SCAN is typically 20 to 30% too narrow, by our tests.", "r²SCAN can choose the wrong magnetic order, or give one to a crystal that really has none."], "caution": "Some of these results are doubtful; see the notes after them.", "structure": {"cell": {"a": 3.936, "b": 13.148, "c": 13.721}, "sites": [["Na", "4c", 0, 0.1105, 0.25], ["Gd", "8f", 0, 0.3653, 0.0649], ["Cu", "4c", 0, 0.8411, 0.25], ["S", "4a", 0, 0, 0], ["S", "4c", 0, 0.4412, 0.25], ["S", "8f", 0, 0.2686, 0.6171]], "relaxed_in": "r²SCAN", "starting_structure": "a calculated one, made by putting other elements into a structure from the Materials Project or the Crystallography Open Database and relaxing it with the learned potential PET-OMat"}, "values": {"refractive_index_at_long_wavelengths": 2.43, "electronic_permittivity": 5.91, "refractive_index_at_589_nm": 2.62, "refractive_index_at_589_nm_by_polarisation": {"along a": 2.61, "along b": 2.55, "along c": 2.7}, "birefringence_at_long_wavelengths": 0.127, "birefringence_at_589_nm": 0.156, "abbe_number": null, "onset_of_direct_absorption_at_1_per_μm_eV": 2.3, "onset_above_band_gap_eV": 0.41, "onset_of_direct_absorption_at_10_per_μm_eV": 3.31, "direct_absorption_at_589_nm_per_μm": 0.047, "efficiency_of_an_ideal_solar_cell_0.5_μm_thick_by_direct_absorption_percent": 11.8}, "ground_state": {"method": "r²SCAN", "program": "dft", "energy_above_hull_meV_per_atom": 9, "magnetic_order": "antiferromagnetic"}, "notes_on_the_results": {"notes": ["Every transition is moved up by 0.74 eV, which makes the least direct gap 1.98 eV, as in HSE06. The band gap in HSE06 is 1.89 eV, and without phonons nothing is absorbed between the two.", "The transition across r²SCAN's least direct gap, at the zone-boundary point k = (0, 1, 0), is forbidden or nearly so: its Kane energy 2|p|²/m is under 0.01 eV. The first transition at that point whose mean Kane energy is 1 eV or more lies 1.39 eV higher.", "Direct absorption that is under 1 per μm, but can still matter in a thick piece, begins at the least direct gap of 1.98 eV.", "Some polarisation reaches 1 per μm at 2.26 eV, and at 2.97 eV all of them do, a spread of 0.71 eV. By axis, it is first reached at 2.97 eV along a, 2.29 eV along b and 2.26 eV along c.", "Up to 9 eV, the mean ε₂, smoothed by 0.1 eV, has peaks of 7.7 at 4.5 eV and 5.9 at 5.4 eV.", "Light of 589 nm lies above the direct gap, so the index there is the real part of a complex one, which we haven't tested and which can change fast with the wavelength. The mean index rises by 0.1378 from 656 to 486 nm, for an Abbe number of 11.8, which doesn't count, since the crystal absorbs at or near those wavelengths.", "Sunlight (AM1.5G) offers 17.3 mA/cm² above the band gap of 1.89 eV, of which a film 500 nm thick on a mirror, with no reflection at its front, absorbs 8.2 by direct transitions. With only the radiative loss of a perfect absorber with that gap, a film's efficiency would be 11.8%."]}, "run_times": {"this_property": ["HSE06 single point with band energies (16 atoms, 24 k-points, bands at 2 k-points, spin-polarised): 92 s on 16 vCPUs (AMD EPYC).", "r²SCAN single point with independent-particle optics (16 atoms, 180 k-points, 203 bands, k·p interpolation between the k-points, spin-polarised): 3.9 min on 16 vCPUs (Intel Xeon).", "r²SCAN single point with independent-particle optics (16 atoms, 180 k-points, 1 k-point for the optics, 72 empty bands, spin-polarised): 2.2 min on 16 vCPUs (Intel Xeon).", "Together these used 2.0 vCPU-hours."]}}